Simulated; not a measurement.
{"formula": "CuAuS4", "space_group": "P2/c", "property": "refractive index and optical absorption", "method": {"name": "r²SCAN by independent particles, moved to HSE06's gap, without excitons, local fields, phonons or spin–orbit coupling", "program": "dft", "known_error": "In our tests on 54 crystals with direct gaps over 1.2 eV, it missed the refractive index measured below the gap by 3% on average, while Abbe numbers were about a quarter too high, and absorption near the edge was often only half the measured."}, "notes": ["The onsets share the error of HSE06's gap. In our tests on 80 compounds of Cu or Ag, HSE06 missed the measured gap by 0.35 eV on average, and was usually too narrow.", "Coordinates of k are in the reciprocal axes of the conventional cell.", "The remaining notes are on the crystal's structure and ground state.", "r²SCAN puts Cu's and Ag's filled d levels too high, so such a compound's gap is typically 0.6 to 1.1 eV too narrow, and can close."], "structure": {"cell": {"a": 7.634, "b": 4.256, "c": 8.41, "beta": 123.22}, "sites": [["Cu", "2e", 0, 0.0489, 0.25], ["Au", "2b", 0.5, 0.5, 0], ["S", "4g", 0.1952, 0.3904, 0.1919], ["S", "4g", 0.2803, 0.1353, 0.0341]], "relaxed_in": "r²SCAN", "starting_structure": "a calculated one from the Alexandria database"}, "values": {"refractive_index_at_long_wavelengths": 3.92, "electronic_permittivity": 15.4, "refractive_index_at_589_nm": 3.08, "refractive_index_at_589_nm_by_polarisation": {"nearly perpendicular to the bc plane": 2.93, "along b": 2.79, "at 10° from c": 3.73}, "birefringence_at_long_wavelengths": 1.052, "birefringence_at_589_nm": 0.935, "abbe_number": null, "onset_of_direct_absorption_at_1_per_μm_eV": 1.12, "onset_above_band_gap_eV": 0.45, "onset_of_direct_absorption_at_10_per_μm_eV": 1.28, "direct_absorption_at_589_nm_per_μm": 52, "efficiency_of_an_ideal_solar_cell_0.5_μm_thick_by_direct_absorption_percent": 15.4}, "ground_state": {"method": "r²SCAN", "program": "dft", "energy_above_hull_meV_per_atom": 37, "magnetic_order": "none"}, "notes_on_the_results": {"notes": ["Every transition is moved up by 0.58 eV, which makes the least direct gap 1.09 eV, as in HSE06. The band gap in HSE06 is 0.67 eV, and without phonons nothing is absorbed between the two.", "The transition across r²SCAN's least direct gap, at the zone-boundary point k = (0, 0.5, 0), is allowed: its Kane energy 2|p|²/m is 1.34 eV, as a mean over polarisations.", "Some polarisation reaches 1 per μm at 1.09 eV, and at 1.26 eV all of them do, a spread of 0.16 eV. The first polarisation lies at 12° from c and the last at 61° from c, 73° apart.", "Up to 8 eV, the mean ε₂, smoothed by 0.1 eV, has peaks of 22 at 1.8 eV and 8.4 at 5.2 eV.", "Light of 589 nm lies above the direct gap, so the index there is the real part of a complex one, which we haven't tested and which can change fast with the wavelength. The mean index doesn't rise from 656 nm to 486, where it is 3.62 and 2.21, so it has no Abbe number.", "Sunlight (AM1.5G) offers 61.1 mA/cm² above the band gap of 0.67 eV, of which a film 500 nm thick on a mirror, with no reflection at its front, absorbs 43.3 by direct transitions. With only the radiative loss of a perfect absorber with that gap, a film's efficiency would be 15.4%. With so indirect a gap a real film also absorbs with a phonon's help, as silicon does, and could be far more efficient. That is as uncertain as the absorption near the edge.", "The shift exceeds the gap that it corrects, so the strength of the absorption near the edge is uncertain. Local fields, which are strong in a molecule or a molecular ion, would lower the index most along its bonds, and can halve the birefringence. If p, d or f levels of Au form a band edge, spin–orbit coupling mixes them, which can shrink the spread between polarisations."]}, "run_times": {"this_property": ["HSE06 single point with band energies (12 atoms, 80 k-points, bands at 5 k-points): 30 s on 16 vCPUs (AMD EPYC).", "HSE06 single point (12 atoms, 80 k-points): 27 s on 16 vCPUs (AMD EPYC).", "r²SCAN single point with independent-particle optics (12 atoms, 144 k-points, 72-point k-mesh for the optics, 107 bands, k·p interpolation between the k-points): 46 s on 4 vCPUs (AMD EPYC).", "r²SCAN single point with independent-particle optics (12 atoms, 144 k-points, 1 k-point for the optics, 18 empty bands): 27 s on 4 vCPUs (AMD EPYC).", "Together these used 20 vCPU-minutes."]}}